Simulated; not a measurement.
{"formula": "ZrSiO4", "space_group": "I4_1/amd", "property": "the gap and the moments in HISS, a hybrid with two range separations", "method": {"name": "a middle-range hybrid, starting from the crystal as relaxed in r²SCAN", "program": "dft", "run_in": "HISS", "in_general": "HISS has exact exchange only at middle range (Lucero et al., 2012). Spin–orbit coupling and zero-point motion are left out. Allowing for those, in our tests it usually beat HSE06 in main-group semiconductors above 1.5 eV (tetrahedral ones mostly within 0.3), copper and silver halides, and wide-gap ionic crystals, though there it stays too narrow. Narrower gaps were too wide, and transition-metal oxides' by up to 3 eV. The DFT code gives the levels and the moments, and our own scripts find the band edges among them.", "caveats": ["The authors of HISS fitted its three parameters partly to the band gaps of a small set of solids, and this crystal may have been among them."]}, "notes": ["The DFT code calculated the crystal as relaxed in r²SCAN, with no atom moved, in HISS, which has exact exchange only at middle range, on PBE: at most 36%, where two electrons are 0.8 Å apart, and none where they meet or are far apart."], "values": {"band_gap_by_HISS_in_eV": 7.43, "excess_of_the_least_direct_gap_over_the_band_gap_by_HISS_in_eV": 0.31}, "structure": {"origin_choice": 2, "cell": {"a": 6.624, "c": 5.988}, "sites": [["Zr", "4a", 0, 0.75, 0.125], ["Si", "4b", 0, 0.25, 0.375], ["O", "16h", 0, 0.066, 0.1959]], "relaxed_in": "r²SCAN", "starting_structure": "a measured one from the Crystallography Open Database"}, "notes_on_the_results": {"notes": ["Band gap (HISS): 7.43 eV, indirect, from Γ to a point near k = (0.42, 0.39, 0.45). The least direct gap is 7.74 eV, at Γ. r²SCAN's own gap is 5.24 eV, and its least direct gap is 5.46 eV. Here k is in the reciprocal axes of the conventional cell."]}, "run_times": {"this_calculation": ["HISS single point with band energies (12 atoms, 45 k-points, bands at 5 k-points): 34 s on 16 vCPUs (Intel Xeon)."]}}